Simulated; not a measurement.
{"formula": "LaBeThN3", "space_group": "P2_1/m", "property": "Bader charges", "method": {"name": "r²SCAN, with Bader's analysis of the density", "program": "our DFT code", "known_error": "In our tests on over 100 crystals, our DFT code's and VASP's mean charges of an element differed by 0.01 e in the median, and by about 0.3 e at most, in perchlorates, where our DFT code's match a calculation with all the electrons."}, "notes": ["Sites are numbered by element in the order of the structure's list, and are given only where an element's atoms differ by 0.05 e or more.", "A Bader charge is not an oxidation state: in a salt it's usually smaller, and in an alloy it also counts how the atoms share the space.", "Our own script averages the atoms' charges, and gives any maximum of the density on a bond between two like atoms of a non-metal or metalloid to those atoms.", "The values leave out spin–orbit coupling."], "structure": {"cell": {"a": 6.991, "b": 3.498, "c": 7.54, "beta": 98.84}, "sites": [["La", "2e", 0.2106, 0.25, 0.1655], ["Be", "2e", 0.6009, 0.25, 0.0679], ["Th", "2e", 0.1969, 0.25, 0.6501], ["N", "2e", 0.4972, 0.25, 0.8544], ["N", "2e", 0.8448, 0.25, 0.127], ["N", "2e", 0.8492, 0.25, 0.586]], "relaxed_in": "r²SCAN", "starting_structure": "a calculated one from the Alexandria database"}, "values": {"mean_charges_e": {"La": 1.9, "Be": 1.69, "Th": 2.37, "N": -1.98}, "charges_of_unlike_sites_e": {"N1": -2.18, "N2": -1.98, "N3": -1.79}, "mean_basin_volumes_Å3": {"La": 19.5, "Be": 1.7, "Th": 20.0, "N": 16.7}}, "ground_state": {"method": "r²SCAN", "program": "our DFT code", "energy_above_hull_meV_per_atom": 47, "magnetic_order": "none"}, "notes_on_the_results": {"notes": ["The remaining notes are on the crystal's structure and ground state.", "At its size, the gap in r²SCAN is typically 20 to 40% too narrow, by our tests, and can be under half the real one."]}, "run_times": {"this_property": ["Our DFT code, r²SCAN single point with Bader charges (12 atoms, 210 k-points): 30 s on 4 vCPUs (Intel Xeon)."]}}